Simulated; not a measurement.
{"formula": "MgNi2O4", "space_group": "Cm", "property": "effective masses", "method": {"name": "r²SCAN+U without spin–orbit coupling or phonons, as the bare bands' conductivity masses, averaged over each edge's carriers at 300 K", "program": "The DFT code and BoltzTraP2 26.3.1", "known_error": "We have no test on magnets, whose masses depend strongly on the functional and the U."}, "notes": ["A carrier's mass is the harmonic mean over directions.", "The distance to the next band is the least at one k-point, among the states within 0.1 eV of the edge.", "A density-of-states mass is that of one band with both spins which would hold as many carriers.", "The moments are held in their order, which a real crystal may have lost at 300 K. Another order, even of nearly the same energy, can halve or double a heavy mass.", "These masses can depend strongly on the U, and with the same U two codes differed by a quarter in one of our tests. Real carriers in such a crystal may hop as small polarons, which are left out.", "Coordinates of k are in the reciprocal axes of the conventional cell.", "The remaining notes are on the crystal's structure and ground state.", "In our tests on oxides of divalent Mn or Ni, the gap in r²SCAN with a U was mostly too narrow, by up to 1.8 eV.", "r²SCAN+U can choose the wrong magnetic order, or give one to a crystal that really has none.", "With a U, an order of the d orbitals can distort a crystal far more than it really does."], "caution": "Some of these results are doubtful; see the notes after them.", "structure": {"cell": {"a": 10.057, "b": 5.781, "c": 5.823, "beta": 125.26}, "sites": [["Mg", "2a", 0, 0, 0], ["Mg", "2a", 0.3778, 0, 0.1528], ["Ni", "2a", 0.0017, 0, 0.4996], ["Ni", "2a", 0.6225, 0, 0.8559], ["Ni", "4b", 0.2493, 0.249, 0.5002], ["O", "2a", 0.2309, 0, 0.7374], ["O", "2a", 0.2434, 0, 0.2898], ["O", "2a", 0.7547, 0, 0.7121], ["O", "2a", 0.7732, 0, 0.2621], ["O", "4b", 0.0182, 0.226, 0.2845], ["O", "4b", 0.4826, 0.2719, 0.7119]], "relaxed_in": "r²SCAN+U (U = 2.4 eV on Ni)", "starting_structure": "a calculated one from the Alexandria database"}, "values": {"electron_mass_mₑ": 0.87, "electron_masses_by_direction_mₑ": {"at 17° from the normal to the bc plane": 0.74, "at 17° from c": 0.92, "along b": 0.99}, "electron_density_of_states_mass_mₑ": 1.0, "effective_density_of_conduction_states_at_300_K_per_cm3": 2.5e+19, "conduction_bottom_at": "zone-boundary point k = (0.5, 0.5, −0.5)", "distance_to_the_next_conduction_band_of_its_spin_eV": 0.31, "distance_to_the_conduction_bottom_of_the_other_spin_eV": 0.32, "hole_mass_mₑ": 1.7, "hole_masses_by_direction_mₑ": {"at 3° from the normal to the ab plane": 1.2, "at 3° from a": 1.5, "along b": 4.1}, "hole_density_of_states_mass_mₑ": 1.2, "effective_density_of_valence_states_at_300_K_per_cm3": 3.4e+19, "valence_top_at": "Γ", "distance_to_the_next_valence_band_of_its_spin_eV": 0.08, "distance_to_the_valence_top_of_the_other_spin_eV": 1.06}, "ground_state": {"method": "r²SCAN+U", "program": "dft", "energy_above_hull_meV_per_atom": 54, "magnetic_order": "ferrimagnetic"}, "notes_on_the_results": {"notes": ["The gap of these bands, 0.17 eV, is well under HSE06's, 1.20, but HSE06 can overstate the gaps of such compounds, so either may be the nearer.", "The real crystal may be a metal, without these band edges.", "The remaining notes are on the crystal's structure and ground state.", "The crystal's relaxation began in space group R3m with 14 atoms in the primitive cell, and didn't keep that symmetry.", "Another structure of this formula, one from our own calculations in space group Imma, lies 50 meV per atom below the crystal."]}, "run_times": {"this_property": ["r²SCAN+U single point with band energies, 5 runs (14 atoms, 320 k-points, spin-polarised): from 34 s (bands at 100 k-points) to 56 s (bands at 320 k-points) on 16 vCPUs (AMD EPYC), summing to 3.8 min.", "BoltzTraP2, band interpolation and Boltzmann transport (14 atoms, 5 bands, 604 irreducible k-points): 9 s on 4 vCPUs (AMD EPYC).", "Together these used 62 vCPU-minutes."]}}